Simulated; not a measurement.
{"formula": "Mn4Nb2O9", "space_group": "P-3c1", "property": "the electronic and static permittivities, Born charges and optical vibrations at Γ", "method": {"name": "the dielectric response, starting from the crystal as relaxed in r²SCANh", "program": "our DFT code", "run_in": "r²SCAN, with HSE06's ε∞", "as_run": ["A magnet's response isn't set up here in r²SCANh, so the crystal was relaxed again in r²SCAN. Its cell is then 0.1% smaller, and its gap on the k-mesh is 1.98 eV."], "in_general": "Perturbation theory gives the electronic permittivity and, except in most magnets, the Born charges. Where it can't take the ground state's functional, another stands in. Harmonic vibrations give the ions' part. Against measurements, r²SCAN's electronic permittivity was typically 5% off (HSE06's 2%), at worst 31% high or 66% low, and the top frequency 3%. Across 120 crystals, r²SCAN's static permittivity was typically 4% off below 20, and 21% above. Our DFT code gives the electrons' response and force constants. A repeat uses VASP. Our own scripts take slopes where runs give only forces or Berry phases, impose symmetry and sum rules, find the modes, and apply Gonze and Lee's formulas.", "caveats": ["Our DFT code calculated the vibrations at Γ and the Born charges in r²SCAN, from the forces and the Berry phases with atoms moved, for the relaxed crystal, in its magnetic order. Perturbation theory here doesn't take that functional with spin, so the electronic permittivity is HSE06's, on the same structure. In our tests HSE06's electronic permittivity was 5% below the measured one in MnO, and 7 to 25% below PBEsol+U's in four oxides."]}, "notes": ["Our DFT code calculated the vibrations at Γ and the Born charges in r²SCAN, from the forces and the Berry phases with atoms moved, for the relaxed crystal, in its magnetic order. Perturbation theory here doesn't take that functional with spin, so the electronic permittivity is HSE06's, on the same structure. In our tests HSE06's electronic permittivity was 5% below the measured one in MnO, and 7 to 25% below PBEsol+U's in four oxides."], "values": {"electronic_permittivity": "4.73 (in HSE06, on the structure from r²SCAN)", "static_permittivity": 18.8, "refractive_index": "2.175 (in HSE06, on the structure from r²SCAN)", "birefringence": "0.077 (in HSE06, on the structure from r²SCAN)", "lowest_optical_vibration_at_Γ_in_cm⁻¹": "66 (in r²SCAN)", "highest_vibration_at_Γ_without_the_longitudinal_shift_in_cm⁻¹": "733 (in r²SCAN)", "highest_vibration_at_Γ_with_the_longitudinal_shift_in_cm⁻¹": 748}, "structure": {"cell": {"a": 5.294, "c": 14.266}, "sites": [["Mn", "4d", "1/3", "2/3", 0.0179], ["Mn", "4d", "1/3", "2/3", 0.302], ["Nb", "4c", 0, 0, 0.1422], ["O", "6f", 0.2787, 0, 0.25], ["O", "12g", 0.0266, 0.3361, 0.9143]], "relaxed_in": "r²SCANh", "starting_structure": "a measured one from the Crystallography Open Database"}, "notes_on_the_results": {"notes": ["A magnet's response isn't set up here in r²SCANh, so the crystal was relaxed again in r²SCAN. Its cell is then 0.1% smaller, and its gap on the k-mesh is 1.98 eV.", "Electronic permittivity ε∞, with the ions held: 4.84 in the plane of a and b and 4.51 along c, with a mean of 4.73. Well below the gap and above the vibrations, the mean gives a refractive index of 2.175, and the birefringence is 0.077, with the lower index for a field along c.", "Born charges in e, as means over directions: Mn1 +2.73, Mn2 +2.41 (principal values +1.84, +2.69 and +2.69), Nb +5.86, O1 −2.48 (principal values −3.12, −2.70 and −1.63), O2 −2.42 (principal values −4.06, −1.82 and −1.38).", "Static permittivity, with the ions free and the cell held: 17.7 in the plane of a and b and 20.9 along c, with a mean of 18.8. Of the 14.1 that the ions add to the mean, 2.69 comes from the vibration at 234 cm⁻¹ (kinetic energy 54% O and 44% Mn), 2.42 from that at 258 cm⁻¹ (71% O and 27% Nb) and 1.47 from that at 212 cm⁻¹ (84% Mn and 15% O). The lowest vibration that adds 0.1 or more is at 66 cm⁻¹ (42% Mn, 36% Nb and 21% O), and adds 0.26. The polar vibrations' mean frequency, weighted by what each adds and taken over inverse squares, is 217 cm⁻¹.", "Optical vibrations at Γ, without the longitudinal shift, run from 66 to 733 cm⁻¹, and number 87. The lowest one's kinetic energy is 42% Mn, 36% Nb and 21% O, and the highest one's 95% O. With the field that a long polar wave brings, the highest frequency in any direction is 748 cm⁻¹, and that vibration's kinetic energy is 78% O and 19% Nb.", "For comparison, the crystal was relaxed again and calculated wholly in PBEsol, with a U of 3.9 eV on Mn. Its volume there is 1.3% larger. That gives a mean electronic permittivity of 5.26 and a static one of 19.0, with the lowest vibration at 66 cm⁻¹."]}, "run_times": {"this_calculation": ["Our DFT code, r²SCAN relaxation (30 atoms, 36 k-points, spin-polarised, 6 steps): 13 s on 16 vCPUs (AMD EPYC).", "Our DFT code, r²SCAN single point (30 atoms, 144 k-points, spin-polarised): 51 s on 16 vCPUs (AMD EPYC).", "Our DFT code, r²SCAN single point with band energies, 2 runs (30 atoms, 144 k-points, spin-polarised): 19 s (bands at 4 k-points) and 34 s (bands at 48 k-points) on 16 vCPUs (AMD EPYC).", "Our DFT code, r²SCAN finite-difference Γ-point phonons with their ground state (30 atoms, 50 k-points, spin-polarised): 13 min on 16 vCPUs (AMD EPYC).", "Our DFT code, r²SCAN single point with Berry-phase polarisation, 16 runs (30 atoms, 72 k-points, spin-polarised): 97 s to 5.9 min each on 16 vCPUs (AMD EPYC), summing to 52 min.", "Our DFT code, HSE06 single point (30 atoms, 36 k-points, spin-polarised): 87 s on 16 vCPUs (AMD EPYC).", "Our DFT code, HSE06 DFPT permittivity and Born charges with their ground state (30 atoms, 36 k-points, spin-polarised): 11 min on 32 vCPUs (AMD EPYC).", "Our DFT code, PBEsol+U single point (30 atoms, 36 k-points, spin-polarised): 31 s on 4 vCPUs (Intel Xeon).", "Our DFT code, PBEsol+U single point (30 atoms, 144 k-points, spin-polarised): 56 s on 16 vCPUs (AMD EPYC).", "Our DFT code, PBEsol+U relaxation (30 atoms, 36 k-points, spin-polarised, 6 steps): 42 s on 16 vCPUs (AMD EPYC).", "Our DFT code, PBEsol+U single point with band energies, 2 runs (30 atoms, 144 k-points, spin-polarised): 25 s (bands at 4 k-points) and 86 s (bands at 48 k-points) on 16 vCPUs (AMD EPYC).", "Our DFT code, PBEsol+U DFPT Γ-point phonons, permittivity and Born charges with their ground state (30 atoms, 50 k-points, 72-point k-mesh for the field's response in a reduced basis, spin-polarised): 23 min on 16 vCPUs (AMD EPYC).", "Together these used 31 vCPU-hours."]}}